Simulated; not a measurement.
{"formula": "SrSnO3", "space_group": "P2_1/c", "property": "band gap under pressure", "method": {"name": "r²SCAN, from cells of slightly less and more volume with the shape and atoms relaxed, at 0 K", "program": "dft", "known_error": "In our tests of r²SCAN on nine mostly stiff crystals without moments, the gap's dE/d ln V was on average 1.0 eV from the measured one and its dE/dP 7 meV per GPa, though a soft crystal's error per GPa can be many times that."}, "notes": ["The slopes leave out spin–orbit coupling, which can change them.", "The remaining notes are on the crystal's structure and ground state.", "The gap in r²SCAN is typically 20 to 30% too narrow, by our tests."], "values": {"gap_slope_with_pressure_meV_per_GPa": 48.5, "gap_slope_with_log_volume_eV": -5.9, "least_direct_gap_slope_with_log_volume_eV": -6.32, "hydrostatic_bulk_modulus_GPa": 122}, "structure": {"cell": {"a": 7.359, "b": 5.479, "c": 7.537, "beta": 113.3}, "sites": [["Sr", "4e", 0.1224, 0.2505, 0.1364], ["Sn", "4e", 0.4095, 0.7399, 0.3827], ["O", "4e", 0.1282, 0.6806, 0.7192], ["O", "4e", 0.3194, 0.0876, 0.9605], ["O", "4e", 0.4356, 0.5621, 0.1379]], "relaxed_in": "r²SCAN", "starting_structure": "a calculated one from the Alexandria database"}, "ground_state": {"method": "r²SCAN", "program": "dft", "energy_above_hull_meV_per_atom": 76, "band_gap_eV": 3.21, "band_gap_with_spin_orbit_eV": 3.21, "magnetic_order": "none"}, "notes_on_the_results": {"notes": ["With 2% less and more volume (steps of 0.02 in ln V), and the shape and atoms relaxed, the pressure changes by +2.56 and −2.31 GPa, which is a bulk modulus of 122 GPa. Each 1% of volume changes a by 0.33%, b by 0.39% and c by 0.29%, and the angles too.", "The r²SCAN gap changes by +120 meV when squeezed and by −116 meV when stretched, so dE/d ln V is −5.90 eV and dE/dP is 48.5 meV per GPa.", "The least direct gap changes by +129 meV when squeezed and by −124 meV when stretched, so its dE/d ln V is −6.32 eV and its dE/dP is 52.0 meV per GPa.", "The remaining notes are on the crystal's structure and ground state.", "The crystal lies 76 meV per atom above another structure of this formula, a measured one (COD 9014162) in space group Pnma."]}, "run_times": {"this_property": ["r²SCAN relaxation in a fixed cell, 7 runs (20 atoms, 150 k-points): from 10 s (2 steps) to 24 s (4 steps) on 16 vCPUs (AMD EPYC), summing to 2.1 min.", "r²SCAN single point with band energies, 3 runs (20 atoms, 36 k-points, bands at 61 k-points): 7 to 15 s each on 16 vCPUs, summing to 33 s.", "Together these used 43 vCPU-minutes."]}}